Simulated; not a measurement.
{"formula": "MnFe", "space_group": "Pmma", "property": "electric field gradients and quadrupole couplings", "method": {"name": "r²SCAN", "program": "dft", "known_error": "In our tests on 74 crystals, none a known magnet or with a U, 83 quadrupole couplings lay typically 10% from the measured ones, but small ones can be far off, and in four salts with nearly degenerate d orbitals Fe's Mössbauer splittings were mostly 1.6 to 3 times too large."}, "notes": ["The gradients are for atoms at rest. Vzz is the tensor's principal value of largest size. A coupling is the size of eQVzz/h, for the isotope's tabulated quadrupole moment Q (Stone, IAEA, INDC(NDS)-0833, 2021).", "The gradients are those of the magnetic state, whose order, uneven filling of the orbitals or slight distortion can give a site a gradient or an asymmetry that the structure's symmetry forbids. Where it makes a site's atoms differ, the largest is given. An NQR line leaves out the hyperfine field of that order, which would split it.", "The remaining notes are on the crystal's structure and ground state.", "r²SCAN puts the magnetic metals Cr, Fe and Co too low in energy beside many of their compounds, so one that has been made can seem unstable, most of all where that element is among its competing phases.", "r²SCAN can give a metal moments that are too large, or that the real one lacks, and can choose the wrong order.", "r²SCAN's large moments on Mn made several metals' volumes over 5% too large in our tests."], "caution": "Some of these results are doubtful; see the notes after them.", "structure": {"cell": {"a": 4.283, "b": 2.666, "c": 4.68}, "sites": [["Mn", "2e", 0.25, 0, 0.1474], ["Fe", "2f", 0.25, 0.5, 0.6319]], "relaxed_in": "r²SCAN", "starting_structure": "a calculated one from the Open Quantum Materials Database"}, "values": {"sites": {"Mn": {"Vzz_1e21_V_per_m2": 0.99, "asymmetry": 0.06, "Vzz_axis": "along a", "isotope": "55Mn", "quadrupole_coupling_size_MHz": 7.9, "highest_NQR_line_MHz": 2.37}, "Fe": {"Vzz_1e21_V_per_m2": -1.87, "asymmetry": 0.03}}}, "ground_state": {"method": "r²SCAN", "program": "dft", "energy_above_hull_meV_per_atom": 138, "magnetic_order": "antiferromagnetic"}, "notes_on_the_results": {"notes": ["By Löwdin's projections, Mn's d orbitals hold 5.66 electrons, and dxy + dx²−y² − (dxz + dyz)/2 − dz² is +0.01, with z along the axis of Vzz. These counts move charge from anions to cations, so they compare only between sites with like neighbours, and to about 0.03 electron. A positive imbalance makes Vzz more positive, but uneven p orbitals, which aren't counted, often outweigh it.", "At Fe, a coarser mesh of k-points may change the gradient by up to a quarter, or by 0.04 × 10²¹ V/m² where it is small.", "The remaining notes are on the crystal's structure and ground state.", "Another structure of this formula, one from the Materials Project in space group P4/mmm, lies 23 meV per atom below the crystal.", "Against the structure on which the magnetic orders were first compared, the lowest one's relaxation strains the crystal by up to 2.9% and shifts atoms by up to 0.12 Å."]}, "run_times": {"this_property": ["r²SCAN single point with electric field gradients, 2 runs (8 atoms, spin-polarised): 18 s (1,700 k-points) and 52 s (3,780 k-points) on 16 vCPUs (AMD EPYC).", "r²SCAN single point (8 atoms, 832 k-points, spin-polarised): 18 s on 16 vCPUs (AMD EPYC).", "Together these used 23 vCPU-minutes."]}}